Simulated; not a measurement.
{"formula": "GeSi", "space_group": "F-43m", "property": "a dopant's or impurity's charge states, levels and formation energy", "of": {"defect": "Zr on Si's site"}, "series": ["Guests on Si's site in GeSi (F-43m)", "Zr on Si's site in different crystals"], "results": {"r²SCAN": {"method": {"name": "r²SCAN supercell at one k-point, searched from several starting structures in PBEsol, with more supplied afterwards, corrected for its size, and set against HSE06's band edges, with the energies of the states that are stable or nearly so from a larger supercell of 128 atoms at four k-points", "program": "VASP 6.6.1 for the supercells and the alignment of the band edges, and our DFT code for the host's permittivities, gap in HSE06 and competing phases, with our own scripts for the search, the relaxations and the size correction", "known_error": "As it's run here, against 33 measured levels of 4d and 5d metals on a site (21 in Si or Ge), this method was 0.18 eV off on average, or 14% of the gap (35% at worst), and mostly too high, where guessing mid-gap is 26% off. Any that it didn't find in the gap (5) count as at its edge. That passed our mark. The tests of the method as it's run here weren't blind: the calculation, and our rules for which values count, were refined after results on those cases had been seen, though nothing was fitted to them. Formation energies were checked only for 8 interstitial 3d metals in Si, and were 0.43 eV (16%) from measured ones on average, and mostly too low.", "formation_energies": "They are VASP's, all lowered by 0.01 eV, which is our DFT code's difference from it on single points at a charge of 0, each with its own elements. That is because VASP's PAW files here are lighter."}, "values": {"host_band_gap_in_HSE06_eV": 1.09, "stable_charges": [0], "transition_levels": [], "formation_energy_with_fermi_level_at_valence_band_top_eV": {"+1": 3.93, "0": 3.8, "-1": 4.94, "-2": 6.74}, "formation_energy_with_fermi_level_in_mid_gap_eV": 3.8, "growth_for_these_energies": {"favours_the_defect": "most", "chemical_potentials_from_elements_at_0_K_eV": {"Zr": -1.99, "Si": 0.0}, "in_equilibrium_with": ["the phases into which the crystal would decompose, in its place", "elemental Si", "solid ZrSi₂ from the Materials Project"]}}, "bader_charges": {"method": "Bader's partition of r²SCAN's density in our DFT code, on VASP's structures and spins, in units of e. They are usually much smaller than formal charges.", "by_the_cell's_charge": {"0": {"guest": 1.47, "atom_that_it_replaces": 0.34, "nearest_neighbours": [{"element": "Ge", "count": 4, "mean_charge": -0.56, "in_the_perfect_crystal": -0.34}]}}}, "second_code": {"method": "Our DFT code repeated the stable states in r²SCAN as single points on VASP's structures and spins, with its own PAW files and its own energies of the elements. It then searched each for a lower electronic state, with the spin free and the atoms held. The structures, the band edges, any change in a larger supercell and any hydrogen-like estimate are taken from the first calculation, so those aren't checked.", "formation_energy_from_the_elements_in_mid_gap": {"VASP_eV": 1.82, "dft_eV": 1.82, "difference_as_percent": -0.5}, "search_by_charge": {"0": "It found no state more than 0.05 eV lower."}}}, "HSE06": {"method": {"name": "HSE06 supercell at one k-point, with the atoms relaxed from where r²SCAN left them after a search in PBEsol, and from the structures that were supplied afterwards, and corrected for its size, with r²SCAN's changes of energy in a larger supercell of 128 atoms at four k-points", "program": "Our DFT code, after the semilocal runs in VASP 6.6.1, with our own scripts for the search, the relaxations and the size correction", "known_error": "As it's run here, against 33 measured levels of 4d and 5d metals on a site (21 in Si or Ge), this method was 0.12 eV off on average, or 10% of the gap (32% at worst), and mostly too high, where guessing mid-gap is 26% off. Any that it didn't find in the gap (6) count as at its edge. That passed our mark. The tests of the method as it's run here weren't blind: the calculation, and our rules for which values count, were refined after results on those cases had been seen, though nothing was fitted to them."}, "values": {"host_band_gap_eV": 1.09, "stable_charges": [0], "transition_levels": []}}, "DD-RSH-CAM": {"method": {"name": "DD-RSH-CAM supercell at one k-point, with the atoms relaxed from where r²SCAN left them after a search in PBEsol, and from the structures that were supplied afterwards, and corrected for its size, with r²SCAN's changes of energy in a larger supercell of 128 atoms at four k-points", "program": "Our DFT code, after the semilocal runs in VASP 6.6.1, with our own scripts for the search, the relaxations and the size correction", "known_error": "As it's run here, against 31 measured levels of 4d and 5d metals on a site (21 in Si or Ge), this method was 0.17 eV off on average, or 13% of the gap (32% at worst), and mostly too high, where guessing mid-gap is 25% off. Any that it didn't find in the gap (6) count as at its edge. That passed our mark. It gave no value for 2 more. The tests of the method as it's run here weren't blind: the calculation, and our rules for which values count, were refined after results on those cases had been seen, though nothing was fitted to them."}, "values": {"host_band_gap_eV": 1.01, "stable_charges": [0], "transition_levels": []}}}, "formation_energy_from_the_elements_in_mid_gap": {"about": "The guest comes from its element at 0 K, and any atom that it replaces returns to its own, so no compound limits their chemical potentials. The Fermi level is in the middle of HSE06's gap, and each method has its own lowest charge there. The elements have r²SCAN's structures and magnetic orders in each method, but for weak moments and moves worth under 0.05 eV, and any change that r²SCAN found in a larger supercell is added in each, unless the notes on HSE06 say otherwise. Unless it's noted otherwise, the r²SCAN and rev-vdW-DF2 values are VASP's, shifted by our DFT code's difference from it on single points in r²SCAN. The HSE06 value comes from the same code and supercells as its levels, with no dispersion forces. The rev-vdW-DF2 value comes from single points in VASP on r²SCAN's structures and spins, at each charge within 0.5 eV of the lowest in r²SCAN. HSE06's and rev-vdW-DF2's formation energies haven't been checked against measurements. HSE06's value rests on elemental Zr, and a hybrid is poorly suited to a metal with partly filled d bands.", "r²SCAN": {"program": "VASP, shifted towards our DFT code", "charge": 0, "energy_eV": 1.82}, "HSE06": {"program": "our DFT code", "charge": 0, "energy_eV": 1.99, "by_charge_with_fermi_level_at_valence_band_top_eV": {"0": 1.99}}, "rev-vdW-DF2": {"program": "VASP, shifted towards our DFT code", "charge": 0, "energy_eV": 1.76}, "agreement": {"on_the_sign": "they agree", "spread_eV": 0.23, "spread_as_percent_of_the_mean_size": 12}}, "explaining_quantities": {"about": "These are for the first supercell, and the charges that came out stable, except those whose energy is only an estimate. Each functional relaxes from the last one's structure, and stops once it's predicted to gain under 8 meV more (16 in r²SCAN, after its first step), so distances may be a few hundredths of an Å off its own minimum, or still the last one's. One k-point can split bonds that should be equal, by as much as 6% for a soft centre in a narrow gap, and so a splitting of that size doesn't show a real distortion. A guest's move off its site may be false too. Orbitals are Kohn–Sham ones at the supercell's one k-point, which misses the band edges, and count from that functional's own valence-band top with no correction for the cell's charge, so they aren't transition levels. The nearest atoms needn't all be bonded.", "host_band_edges_on_r²SCAN's_structure_with_the_mean_potentials_aligned": {"r²SCAN": {"valence_band_top_eV": 0.0, "conduction_band_bottom_eV": 0.78}, "HSE06": {"valence_band_top_eV": -0.21, "conduction_band_bottom_eV": 0.89}}, "host_static_permittivity_in_r²SCAN_principal_values": [13.0, 13.0, 13.0], "r²SCAN": {"moments_and_shares": "within VASP's atomic spheres", "nearest_atoms_of_the_replaced_atom_Å": {"Ge": [2.4, 2.4, 2.41, 2.4]}, "by_charge": {"0": {"nearest_atoms_Å": {"Ge": [2.55, 2.55, 2.56, 2.97], "Si": [3.13, 3.13]}, "largest_move_of_a_host_atom_Å": 0.52, "the_cell's_moment_μB": 0, "highest_filled_orbital": {"eV": -0.12, "percent_on_the_guest": 16}, "lowest_empty_orbital": {"eV": 1.09, "percent_on_the_guest": 34}}}}, "HSE06": {"moments_and_shares": "Hirshfeld's and Voronoi's, in our DFT code", "nearest_atoms_of_the_replaced_atom_Å": {"Ge": [2.4, 2.4, 2.41, 2.4]}, "by_charge": {"0": {"nearest_atoms_Å": {"Ge": [2.55, 2.54, 2.56, 2.94], "Si": [3.14, 3.14]}, "largest_move_of_a_host_atom_Å": 0.53, "the_cell's_moment_μB": 0, "highest_filled_orbital": {"eV": -0.18, "percent_on_the_guest": 11}, "lowest_empty_orbital": {"eV": 1.45, "percent_on_the_guest": 17}}}}, "DD-RSH-CAM": {"moments_and_shares": "Hirshfeld's and Voronoi's, in our DFT code", "nearest_atoms_of_the_replaced_atom_Å": {"Ge": [2.4, 2.4, 2.41, 2.4]}, "by_charge": {"0": {"nearest_atoms_Å": {"Ge": [2.55, 2.55, 2.57, 2.92], "Si": [3.12, 3.12]}, "largest_move_of_a_host_atom_Å": 0.57, "the_cell's_moment_μB": 0, "highest_filled_orbital": {"eV": -0.15, "percent_on_the_guest": 11}, "lowest_empty_orbital": {"eV": 1.35, "percent_on_the_guest": 17}}}}}, "structure": {"host": {"relaxed_in": "r²SCAN", "relaxed_by": "our DFT code", "cell": {"a": 5.547}, "sites": [["Ge", "4a", 0, 0, 0], ["Si", "4c", 0.25, 0.25, 0.25]], "starting_structure": "a calculated one from the Materials Project"}, "defect_in_r²SCAN": {"supercell_vectors_Å": [[-8.32, 0.0, 8.32], [0.0, 8.32, 8.32], [-8.32, 8.32, 0.0]], "the_16_nearest_atoms_from_the_guest_by_charge_Å": {"0": [["Ge", 2.26, 0.8, -0.86], ["Ge", -0.86, 0.8, 2.26], ["Ge", -0.82, -2.28, -0.82], ["Ge", 1.68, -1.79, 1.67], ["Si", -2.2, 2.12, 0.66], ["Si", 0.67, 2.12, -2.2], ["Si", -2.19, -0.78, -2.2], ["Ge", -0.76, 3.45, -0.76], ["Ge", -0.77, 0.67, -3.53], ["Ge", -3.53, 0.67, -0.77], ["Si", 0.63, 2.16, 3.45], ["Si", 3.46, 2.16, 0.63], ["Si", -2.22, -0.69, 3.44], ["Si", 3.44, -0.69, -2.22], ["Si", 0.62, -3.5, -2.2], ["Si", -2.2, -3.5, 0.62]]}}}, "notes": {"on all the methods": ["Charges from +2 to −4 were calculated, in a supercell of 54 atoms whose images lie 11.8 Å apart. There, at one mean-value k-point, away from Γ, VASP relaxed 83 defect structures with PBEsol, and then, with r²SCAN, the best at each charge that the defect held. A relaxation stops, often at its first step in the second functional, once it is predicted to gain under 4 meV more in the first or 8 meV in the second (16 after its first step), and that gain is counted. One that runs out of steps may have up to 50 meV left. The size correction (after Kumagai and Oba) uses a static permittivity of 13.0. Of the structures in PBEsol, 36 began from random distortions, at charges of +1, 0 and −1, and four of these came to no usable end. Where PBEsol left other forms near the best there, the lowest few were relaxed in r²SCAN too. Next, nine in PBEsol began from the best structure of a nearby charge. Of the forms from PBEsol, the best with the guest on its site was also relaxed in r²SCAN, however high it lay, at −2. That stage lowered the first supercell's own state by 0.31 eV at +1. After all that, one more structure was supplied, since other runs of ours suggested a lower state or a further stable charge. At −1 there was one from a separate search of ours for the same defect, in r²SCAN and HSE06, whose moves of the atoms were copied from a wider supercell. That one was relaxed in r²SCAN in the first supercell and, if it was sound there, in the larger one, which decides. That lowered r²SCAN's own state by 0.25 eV at −1. No such find was supplied at other charges, whose changes in the larger supercell stay as they were.", "An electron that might trap itself beside it wasn't sought.", "Only the nearest neighbours are listed, so longer bonds may be left out.", "Every value leaves out spin–orbit coupling, which in r²SCAN narrows the host's gap by 0.06 eV (7%).", "The host was relaxed with its symmetry kept. On a coarser k-mesh that both codes took, VASP's gap with the supercell's PAW files differs from our DFT code's in HSE06 by +0.009 eV (+0.9%), and in DD-RSH-CAM by +0.058 eV (+5.8%). The conduction-band bottom is set by our DFT code's gap, so depths below it from VASP's cells would change by as much against VASP's own.", "DD-RSH-CAM's share of exact exchange comes from the electronic permittivity in r²SCAN, and wasn't made self-consistent. Fitted to the screening in the random-phase approximation on r²SCAN's bands, its inverse range is 1.22 Å⁻¹.", "The search can still miss a lower structure. In 91 settled defects of a random sample, twelve further random starting structures at each charge that they held lowered the least energy at some Fermi level by over 0.1 eV in 11, in r²SCAN's first supercell. The median of those falls was 0.4 eV (17% of the gap), and the largest 1.9 eV. Counting unstable charges too, 27 of 424 states fell by over 0.1 eV. This record's values include no such further random structures.", "At a charge of +1, the search's last stage replaced its earlier state, for a gain of under 0.5 eV. That earlier state could still be the lower in a larger supercell or a hybrid.", "To scale any error here, 0.1 eV is 9.1% of this crystal's gap in HSE06. The tests and other runs of ours that the methods' notes cite mostly used earlier builds of the programs."], "on r²SCAN": ["Aligned by the mean electrostatic potential, HSE06's valence-band top lies 0.21 eV below r²SCAN's, and its conduction-band bottom 0.11 eV above r²SCAN's, whose gap is 0.78 eV with the supercell's settings. Unless it is said below, a deep level stays put while those edges move, so its depth changes by that edge's shift.", "With r²SCAN, VASP also relaxed the states that are stable or nearly so in a larger supercell, of 128 atoms whose images lie 15.7 Å apart, and corrected them likewise. That changed their energies by +0.29 eV at +1, +0.29 eV at 0 and −0.08 eV at −1. In that cell they and the perfect crystal were last relaxed with four k-points in place of one, which by itself changed their energies by up to 0.16 eV, except that a state with a trapped or a widely spread carrier kept one, and takes that change from a state without it. The results include those changes, while the structures are the first cell's. Any other charge takes the change of the nearest one that was repeated. Counting from the valence-band top, the first cell alone gave no level in the gap. A still larger cell might move the formation energy by up to as much again, either way.", "The defect is neutral at every Fermi level, with no level in the gap. No positive state was found to be stable in the gap (though the crossing (+1/0) lies only 0.13 eV inside the valence band). No negative state was found to be stable in the gap (though the crossing (0/−1) lies only 0.05 eV inside the conduction band).", "At a charge of 0, it has 4 Ge at 2.55 to 2.97 Å, where Si had 4 Ge at 2.40 Å, and lies 1.1 Å off the site.", "At a charge of +2 it or the atoms near it can rearrange, but the best such structure that was found misses being stable by 0.54 eV where it comes nearest: it has 4 Ge at 2.62 to 2.76 Å, where Si had 4 Ge at 2.40 Å, and lies 0.9 Å off the site.", "These energies put the crystal 14 meV per atom above its competing phases of other formulas, which is within the functional's error, so it is taken as level with them, which narrows the chemical potentials' range or fixes them.", "Where Zr has a partly filled d or f shell, its levels are less sure, since r²SCAN misplaces such a shell.", "These numbers aren't settled, and are only for information. With the Fermi level at the valence-band top, the formation energy came out at 4.34 eV at a charge of +2.", "With the Fermi level at the valence-band top, the formation energy is 8.16 eV at a charge of −3 and 10.00 eV at −4. By these runs those charges are never stable, and in a larger cell the defect may not keep them.", "At a charge of +1 and −2, where it isn't stable, the last carriers may be the band's own, which only so small a cell holds near the defect.", "The chemical potentials rest on energies at 0 K in r²SCAN, by our DFT code, of the elements, the host and any competing phases, each relaxed within its symmetry and searched for lower magnetic states in small cells. Those phases were picked from lists of known and predicted crystals by earlier calculations and learned potentials' estimates, so one may have been missed. Unmeasured cells that seem to be only the host with a little of the guest weren't counted."], "on HSE06": ["Our DFT code then relaxed the perfect cell and eight of the defect's structures in HSE06, on the same lattice. The perfect cell's atoms hardly moved. The valence-band top is the perfect cell's highest level, moved by HSE06's step from its k-point to the true top, and the gap of 1.1 eV is HSE06's by our DFT code.", "At each structure's end our DFT code searched for a lower electronic state, with the net spin free. The atoms were held in that search, so it can miss a state that is lower only once they have moved. For the states that count it found none more than 0.03 eV lower.", "Last, this hybrid relaxed the defect straight from each supplied structure. At −1 that gave the state that counts, whose gain on relaxing is from there.", "With r²SCAN, VASP also relaxed the states that are stable or nearly so in a larger supercell, of 128 atoms whose images lie 15.7 Å apart, and corrected them likewise. That changed their energies by +0.29 eV at +1, +0.29 eV at 0 and −0.08 eV at −1. In that cell they and the perfect crystal were last relaxed with four k-points in place of one, which by itself changed their energies by up to 0.16 eV, except that a state with a trapped or a widely spread carrier kept one, and takes that change from a state without it. HSE06 wasn't run in that cell, and its energies at those charges are given the same changes. Any other charge takes the change of the nearest one that was repeated.", "The defect is neutral at every Fermi level, with no level found in the gap. No positive state was found to be stable in the gap (though the crossing (+1/0) lies only 0.06 eV inside the valence band). No negative state was found to be stable in the gap (though the crossing (0/−1) lies only 0.05 eV inside the conduction band).", "Counting from the valence-band top, the study from r²SCAN's energies, in the same gap, has no level in the gap.", "At a charge of 0, it has 4 Ge at 2.54 to 2.94 Å, where Si had 4 Ge at 2.40 Å, and lies 1.1 Å off the site.", "At a charge of +2 it can rearrange, but the best such structure that was found misses being stable by 0.23 eV where it comes nearest: it has 4 Ge at 2.63 to 2.78 Å, where Si had 4 Ge at 2.40 Å, and lies 0.9 Å off the site.", "The defect's own relaxation in HSE06 gained 0.01 eV at +2, 0.05 eV at +1, 0.01 eV at 0, 0.08 eV at −1, 0.02 eV at −2, 0.01 eV at −3 and 0.02 eV at −4.", "Where Zr has a partly filled d or f shell, its levels are less sure, since its starting structures and spins come mostly from semilocal functionals, and a hybrid too can misplace such a shell."], "on DD-RSH-CAM": ["Our DFT code then relaxed the perfect cell and eight of the defect's structures in DD-RSH-CAM, on the same lattice. The perfect cell's atoms hardly moved. The valence-band top is the perfect cell's highest level, moved by DD-RSH-CAM's step from its k-point to the true top, and the gap of 1.0 eV is DD-RSH-CAM's by our DFT code. DD-RSH-CAM's share of exact exchange falls from 100% at short range to 8% at long range, which is the inverse of the crystal's electronic permittivity, and is half way between at 0.4 Å.", "At each structure's end our DFT code searched for a lower electronic state, with the net spin free. The atoms were held in that search, so it can miss a state that is lower only once they have moved. For the states that count it found none more than 0.03 eV lower.", "Last, this hybrid relaxed the defect straight from each supplied structure. At −1 that gave no clearly lower state that is counted.", "With r²SCAN, VASP also relaxed the states that are stable or nearly so in a larger supercell, of 128 atoms whose images lie 15.7 Å apart, and corrected them likewise. That changed their energies by +0.29 eV at +1, +0.29 eV at 0 and −0.08 eV at −1. In that cell they and the perfect crystal were last relaxed with four k-points in place of one, which by itself changed their energies by up to 0.16 eV, except that a state with a trapped or a widely spread carrier kept one, and takes that change from a state without it. DD-RSH-CAM wasn't run in that cell, and its energies at those charges are given the same changes. Any other charge takes the change of the nearest one that was repeated. But the hybrid's state takes +0.31 eV at −1 instead, which is r²SCAN's change for another of its structures or spins.", "The defect is neutral at every Fermi level, with no level found in the gap. No positive state was found to be stable in the gap (though the crossing (+1/0) lies only 0.03 eV inside the valence band). No negative state was found to be stable in the gap (though the crossing (0/−1) lies only 0.10 eV inside the conduction band).", "Counting from the valence-band top, the study from r²SCAN's energies, in HSE06's gap of 1.1 eV, has no level in the gap.", "At a charge of 0, it has 4 Ge at 2.55 to 2.92 Å, where Si had 4 Ge at 2.40 Å, and lies 1.1 Å off the site.", "At a charge of +2 it can rearrange, but the best such structure that was found misses being stable by 0.18 eV where it comes nearest: it has 4 Ge at 2.64 to 2.79 Å, where Si had 4 Ge at 2.40 Å, and lies 1.0 Å off the site.", "The defect's own relaxation in DD-RSH-CAM gained 0.03 eV at +2, 0.02 eV at +1, 0.01 eV at 0, 0.02 eV at −1, 0.02 eV at −2, 0.01 eV at −3 and 0.03 eV at −4.", "Where Zr has a partly filled d or f shell, its levels are less sure, since its starting structures and spins come mostly from semilocal functionals, and a hybrid too can misplace such a shell."]}, "run_times": ["HSE06 single point, with a search for lower states, in our DFT code (54 atoms): 113 s on 8 vCPUs (AMD EPYC).", "HSE06 relaxation, with a search for lower states, in our DFT code (54 atoms): 66 s on 8 vCPUs (AMD EPYC).", "HSE06 band edges of the host in our DFT code (2 atoms): 5 s on 16 vCPUs (AMD EPYC).", "HSE06 relaxation, with a search for lower states, in our DFT code, 7 runs (54 atoms): 15 to 26 s each on one H200.", "DD-RSH-CAM single point, with a search for lower states, in our DFT code (54 atoms): 104 s on 8 vCPUs (AMD EPYC).", "DD-RSH-CAM relaxation, with a search for lower states, in our DFT code (54 atoms): 64 s on 8 vCPUs (AMD EPYC).", "DD-RSH-CAM band edges of the host in our DFT code (2 atoms): 7 s on 16 vCPUs (AMD EPYC).", "DD-RSH-CAM relaxation, with a search for lower states, in our DFT code, 7 runs (54 atoms): 24 to 31 s each on one H200.", "HSE06 relaxation, with a search for lower states, in our DFT code (54 atoms): 28 s on one H100.", "DD-RSH-CAM relaxation, with a search for lower states, in our DFT code (54 atoms): 35 s on one H100.", "HSE06 single point of a reference in our DFT code, 2 runs (2 atoms): 7 to 18 s each on 8 vCPUs (AMD EPYC).", "r²SCAN single point, with a search for lower states, in our DFT code, 2 runs (54 atoms): 35 to 59 s each on 8 vCPUs (AMD EPYC).", "r²SCAN single point of a reference in our DFT code, 2 runs (2 atoms): 2 to 13 s each on 8 vCPUs (AMD EPYC, Intel Xeon)."]}